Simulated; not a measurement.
{"formula": "V2RhAl2", "space_group": "I4/mmm", "property": "electric field gradients and quadrupole couplings", "method": {"name": "r²SCAN", "program": "dft", "known_error": "In our tests on 74 crystals, 83 quadrupole couplings of various elements lay typically 10% from the measured ones, and within 25% four times in five, though small ones can be far off."}, "notes": ["The gradients are for atoms at rest. Vzz is the tensor's principal value of largest size. A coupling is the size of eQVzz/h, for the isotope's tabulated quadrupole moment Q (Stone, IAEA, INDC(NDS)-0833, 2021)."], "caution": "Some of these results are doubtful; see the notes after them.", "values": {"sites": {"V": {"Vzz_1e21_V_per_m2": 3.95, "asymmetry": 0.0, "isotope": "51V", "quadrupole_coupling_size_MHz": 4.97, "highest_NQR_line_MHz": 1.07}, "Rh": {"Vzz_1e21_V_per_m2": -6.2, "asymmetry": 0.0}, "Al": {"Vzz_1e21_V_per_m2": -1.41, "asymmetry": 0.0, "Vzz_axis": "along c (along its bonds to Al and V)", "isotope": "27Al", "quadrupole_coupling_size_MHz": 5.01, "highest_NQR_line_MHz": 1.5}}}, "structure": {"cell": {"a": 3.067, "c": 14.563}, "sites": [["V", "4e", 0, 0, 0.2131], ["Rh", "2a", 0, 0, 0], ["Al", "4e", 0, 0, 0.4003]], "relaxed_in": "r²SCAN", "starting_structure": "a guess, made by putting other elements into another crystal's structure, and relaxing or resizing it with learned potentials"}, "ground_state": {"method": "r²SCAN", "program": "dft", "energy_above_hull_meV_per_atom": 54, "magnetic_order": "none"}, "notes_on_the_results": {"notes": ["By Löwdin's projections, Al's p orbital along the axis of Vzz holds 0.84 electrons, and the two across it 0.76 each on average. These counts move charge from anions to cations, so they compare only between sites with like neighbours, and to about 0.03 electron. In our tests an imbalance of under 0.2 electron followed the gradient poorly.", "At V and Rh, a coarser mesh of k-points may change the gradient by up to a quarter, or by 0.04 × 10²¹ V/m² where it is small."]}, "run_times": {"this_property": ["r²SCAN single point with electric field gradients, 2 runs (5 atoms): 12 s (2,700 k-points) and 24 s (6,561 k-points) on 4 vCPUs (AMD EPYC).", "r²SCAN single point (5 atoms, 1,600 k-points): 11 s on 4 vCPUs (AMD EPYC).", "Together these used 3.1 vCPU-minutes."]}}